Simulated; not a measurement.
{"material": "amorphous In₀.₅Y₀.₅O₁.₂₉N₀.₁₄ on GaN", "family": "amorphous insulators on GaN and silicon carbide", "design": {"channel": "GaN", "host": "In", "guest": "Y", "share": 0.5, "nitrogen": 0.1}, "what": "one periodic stack of amorphous In₀.₅Y₀.₅O₁.₂₉N₀.₁₄ and GaN(0001), with two interfaces", "formula": "Ga120In24Y24H18N128O69", "method": "Quenched from the melt with the learned potential PET-MAD, and partly relaxed in r²SCAN with the channel's inner planes held. The barriers use this stack's line-up, HSE06 edges for the channel, and dielectric-dependent PBE0 edges for the vibrating glass. The channel is two mirrored halves, whose backs are capped with hydrogen and face each other across a gap.", "check_against_measurements": {"summary": "Barriers for holes were compared with 18 photoemission values from three groups, mostly of simple oxides on GaN. A change of insulator within one group's values was 0.63 eV off, against 1.03 eV for predicting no change, but among the metal oxides alone it was hardly better than predicting no change. Barriers for electrons failed the same check (1.6 eV off, no better than no change), and oxynitrides, the interface's own dipole and the other properties are unchecked.", "properties": {"barrier for holes": {"bar": "missed, with an error in a change of 0.63 eV, where 0.5 was allowed and predicting no change gives 1.03", "least_change_taken_as_resolved": "0.65 eV"}}, "failed": {"barrier for electrons": "an error in a change of 1.63 eV, against a bar of 0.50 and 1.60 for predicting no change"}}, "known_limit": "Against 12 measured cases on GaN and SiC, ten of this method's conduction edges were within about 0.8 eV, as often high as low. MgO's was about 3 eV too low, and that of an oxide of Al and Ti 1.5 eV too high. So a change in the barrier for electrons between insulators was no better than predicting none.", "caveats": ["By our own rule, a cell is partly crystallised if its cations' strongest Bragg peak is over half a perfect crystal's. Glassy ones have 0.15 to 0.4 of it, and some lie between.", "The hybrid's gaps of these glasses can miss those of real films by about 2 eV either way. Silica's is 9.9 eV against a measured 8.9 (Afanas'ev and Stesmans, 2000), and MgO's barriers on GaN are 2.3 eV for holes and 0.1 for electrons, against a measured 1.2 and 2.8 (Supardan and colleagues, 2019)."], "quench_ps": 13.8, "partly_crystallised": false, "strongest_bragg_peak_of_the_cations": 0.251, "barriers_ev": {"electrons": -0.422, "holes": 0.687}, "r2scan_gap_at_one_k_point_ev": 1.077, "largest_force_left_ev_angstrom": 0.053, "structure_from_learned_potential": {"lattice_angstrom": [[9.567, 5.524, 0.0], [-9.567, 5.524, 0.0], [0.0, 0.0, 48.374]], "sites_fractional": [["Ga", 0.0077, 0.5145, 0.5814], ["Ga", 0.1684, 0.8395, 0.5788], ["Ga", 0.0049, 0.0025, 0.5781], ["Ga", 0.1667, 0.3309, 0.5784], ["Ga", 0.3337, 0.6648, 0.5811], ["Ga", 0.3389, 0.1774, 0.5827], ["Ga", 0.5021, 0.5068, 0.5814], ["Ga", 0.6709, 0.8456, 0.5821], ["Ga", 0.5003, 0.0022, 0.5722], ["Ga", 0.6708, 0.331, 0.5832], ["Ga", 0.8293, 0.6699, 0.5796], ["Ga", 0.8434, 0.1729, 0.5791], ["N", 0.1744, 0.6754, 0.5667], ["N", 0.3358, 0.0086, 0.567], ["N", 0.1731, 0.1679, 0.5656], ["N", 0.3344, 0.5013, 0.5669], ["N", 0.4984, 0.833, 0.5669], ["N", 0.5077, 0.3408, 0.5682], ["N", 0.6639, 0.675, 0.5671], ["N", 0.8372, 0.0041, 0.5662], ["N", 0.6713, 0.1674, 0.5662], ["N", 0.8339, 0.5021, 0.568], ["N", 0.0005, 0.8326, 0.5658], ["N", 0.0044, 0.3438, 0.5667], ["Ga", 0.1676, 0.6671, 0.5265], ["Ga", 0.3316, 0.0016, 0.5257], ["Ga", 0.1681, 0.1669, 0.526], ["Ga", 0.334, 0.5001, 0.5266], ["Ga", 0.4999, 0.8308, 0.5259], ["Ga", 0.5013, 0.3345, 0.5276], ["Ga", 0.6658, 0.6674, 0.5269], ["Ga", 0.8333, 0.9999, 0.5263], ["Ga", 0.6693, 0.1693, 0.5256], ["Ga", 0.8333, 0.5001, 0.5273], ["Ga", 0.9994, 0.8328, 0.526], ["Ga", 0.0009, 0.3355, 0.5265], ["N", 0.0, 0.5, 0.5131], ["N", 0.1667, 0.8333, 0.5131], ["N", 0.0, 0.0, 0.5131], ["N", 0.1667, 0.3333, 0.5131], ["N", 0.3333, 0.6667, 0.5131], ["N", 0.3333, 0.1667, 0.5131], ["N", 0.5, 0.5, 0.5131], ["N", 0.6667, 0.8333, 0.5131], ["N", 0.5, 0.0, 0.5131], ["N", 0.6667, 0.3333, 0.5131], ["N", 0.8333, 0.6667, 0.5131], ["N", 0.8333, 0.1667, 0.5131], ["Ga", 0.0, 0.5, 0.4726], ["Ga", 0.1667, 0.8333, 0.4726], ["Ga", 0.0, 0.0, 0.4726], ["Ga", 0.1667, 0.3333, 0.4726], ["Ga", 0.3333, 0.6667, 0.4726], ["Ga", 0.3333, 0.1667, 0.4726], ["Ga", 0.5, 0.5, 0.4726], ["Ga", 0.6667, 0.8333, 0.4726], ["Ga", 0.5, 0.0, 0.4726], ["Ga", 0.6667, 0.3333, 0.4726], ["Ga", 0.8333, 0.6667, 0.4726], ["Ga", 0.8333, 0.1667, 0.4726], ["N", 0.1667, 0.6667, 0.4594], ["N", 0.3333, 1.0, 0.4594], ["N", 0.1667, 0.1667, 0.4594], ["N", 0.3333, 0.5, 0.4594], ["N", 0.5, 0.8333, 0.4594], ["N", 0.5, 0.3333, 0.4594], ["N", 0.6667, 0.6667, 0.4594], ["N", 0.8333, 1.0, 0.4594], ["N", 0.6667, 0.1667, 0.4594], ["N", 0.8333, 0.5, 0.4594], ["N", 0.0, 0.8333, 0.4594], ["N", 1.0, 0.3333, 0.4594], ["Ga", 0.1667, 0.6667, 0.4189], ["Ga", 0.3333, 1.0, 0.4189], ["Ga", 0.1667, 0.1667, 0.4189], ["Ga", 0.3333, 0.5, 0.4189], ["Ga", 0.5, 0.8333, 0.4189], ["Ga", 0.5, 0.3333, 0.4189], ["Ga", 0.6667, 0.6667, 0.4189], ["Ga", 0.8333, 1.0, 0.4189], ["Ga", 0.6667, 0.1667, 0.4189], ["Ga", 0.8333, 0.5, 0.4189], ["Ga", 0.0, 0.8333, 0.4189], ["Ga", 1.0, 0.3333, 0.4189], ["N", 0.0, 0.5, 0.4057], ["N", 0.1667, 0.8333, 0.4057], ["N", 0.0, 0.0, 0.4057], ["N", 0.1667, 0.3333, 0.4057], ["N", 0.3333, 0.6667, 0.4057], ["N", 0.3333, 0.1667, 0.4057], ["N", 0.5, 0.5, 0.4057], ["N", 0.6667, 0.8333, 0.4057], ["N", 0.5, 0.0, 0.4057], ["N", 0.6667, 0.3333, 0.4057], ["N", 0.8333, 0.6667, 0.4057], ["N", 0.8333, 0.1667, 0.4057], ["Ga", 0.0, 0.5, 0.3653], ["Ga", 0.1667, 0.8333, 0.3653], ["Ga", 0.0, 0.0, 0.3653], ["Ga", 0.1667, 0.3333, 0.3653], ["Ga", 0.3333, 0.6667, 0.3653], ["Ga", 0.3333, 0.1667, 0.3653], ["Ga", 0.5, 0.5, 0.3653], ["Ga", 0.6667, 0.8333, 0.3653], ["Ga", 0.5, 0.0, 0.3653], ["Ga", 0.6667, 0.3333, 0.3653], ["Ga", 0.8333, 0.6667, 0.3653], ["Ga", 0.8333, 0.1667, 0.3653], ["N", 0.1667, 0.6667, 0.352], ["N", 0.3333, 1.0, 0.352], ["N", 0.1667, 0.1667, 0.352], ["N", 0.3333, 0.5, 0.352], ["N", 0.5, 0.8333, 0.352], ["N", 0.5, 0.3333, 0.352], ["N", 0.6667, 0.6667, 0.352], ["N", 0.8333, 1.0, 0.352], ["N", 0.6667, 0.1667, 0.352], ["N", 0.8333, 0.5, 0.352], ["N", 0.0, 0.8333, 0.352], ["N", 1.0, 0.3333, 0.352], ["H", 0.3333, 1.0, 0.3309], ["H", 0.1667, 0.1667, 0.3309], ["H", 0.3333, 0.5, 0.3309], ["H", 0.5, 0.8333, 0.3309], ["H", 0.6667, 0.6667, 0.3309], ["H", 0.6667, 0.1667, 0.3309], ["H", 0.8333, 0.5, 0.3309], ["H", 0.0, 0.8333, 0.3309], ["H", 1.0, 0.3333, 0.3309], ["Ga", 0.0076, 0.503, 0.0014], ["Ga", 0.1647, 0.8358, 0.9988], ["Ga", 0.9961, 0.9979, 0.9981], ["Ga", 0.1608, 0.325, 0.9994], ["Ga", 0.3375, 0.6736, 0.9997], ["Ga", 0.3306, 0.1656, 0.9988], ["Ga", 0.4996, 0.4992, 0.007], ["Ga", 0.668, 0.8315, 0.9987], ["Ga", 0.5016, 0.0044, 0.9979], ["Ga", 0.6679, 0.3329, 0.0014], ["Ga", 0.8342, 0.6604, 0.0], ["Ga", 0.8295, 0.1685, 0.997], ["N", 0.1717, 0.6734, 0.0136], ["N", 0.333, 0.0014, 0.0126], ["N", 0.1641, 0.1622, 0.0127], ["N", 0.3303, 0.4989, 0.0121], ["N", 0.5043, 0.837, 0.0126], ["N", 0.497, 0.3309, 0.0136], ["N", 0.6677, 0.6655, 0.0135], ["N", 0.8326, 0.0008, 0.0121], ["N", 0.665, 0.1662, 0.0137], ["N", 0.8366, 0.4975, 0.0142], ["N", 0.9973, 0.8329, 0.0127], ["N", 0.9994, 0.3311, 0.0133], ["Ga", 0.1673, 0.6682, 0.0537], ["Ga", 0.3338, 0.9998, 0.0529], ["Ga", 0.1661, 0.1654, 0.0532], ["Ga", 0.3307, 0.4998, 0.0539], ["Ga", 0.5012, 0.8348, 0.053], ["Ga", 0.4994, 0.3309, 0.0544], ["Ga", 0.6689, 0.6689, 0.0543], ["Ga", 0.8338, 0.0011, 0.0526], ["Ga", 0.6668, 0.1657, 0.0534], ["Ga", 0.834, 0.4997, 0.054], ["Ga", 0.0004, 0.8342, 0.0531], ["Ga", 0.9988, 0.332, 0.0533], ["N", 0.0, 0.5, 0.0669], ["N", 0.1667, 0.8333, 0.0669], ["N", 0.0, 0.0, 0.0669], ["N", 0.1667, 0.3333, 0.0669], ["N", 0.3333, 0.6667, 0.0669], ["N", 0.3333, 0.1667, 0.0669], ["N", 0.5, 0.5, 0.0669], ["N", 0.6667, 0.8333, 0.0669], ["N", 0.5, 0.0, 0.0669], ["N", 0.6667, 0.3333, 0.0669], ["N", 0.8333, 0.6667, 0.0669], ["N", 0.8333, 0.1667, 0.0669], ["Ga", 0.0, 0.5, 0.1074], ["Ga", 0.1667, 0.8333, 0.1074], ["Ga", 0.0, 0.0, 0.1074], ["Ga", 0.1667, 0.3333, 0.1074], ["Ga", 0.3333, 0.6667, 0.1074], ["Ga", 0.3333, 0.1667, 0.1074], ["Ga", 0.5, 0.5, 0.1074], ["Ga", 0.6667, 0.8333, 0.1074], ["Ga", 0.5, 0.0, 0.1074], ["Ga", 0.6667, 0.3333, 0.1074], ["Ga", 0.8333, 0.6667, 0.1074], ["Ga", 0.8333, 0.1667, 0.1074], ["N", 0.1667, 0.6667, 0.1206], ["N", 0.3333, 1.0, 0.1206], ["N", 0.1667, 0.1667, 0.1206], ["N", 0.3333, 0.5, 0.1206], ["N", 0.5, 0.8333, 0.1206], ["N", 0.5, 0.3333, 0.1206], ["N", 0.6667, 0.6667, 0.1206], ["N", 0.8333, 1.0, 0.1206], ["N", 0.6667, 0.1667, 0.1206], ["N", 0.8333, 0.5, 0.1206], ["N", 0.0, 0.8333, 0.1206], ["N", 1.0, 0.3333, 0.1206], ["Ga", 0.1667, 0.6667, 0.1611], ["Ga", 0.3333, 1.0, 0.1611], ["Ga", 0.1667, 0.1667, 0.1611], ["Ga", 0.3333, 0.5, 0.1611], ["Ga", 0.5, 0.8333, 0.1611], ["Ga", 0.5, 0.3333, 0.1611], ["Ga", 0.6667, 0.6667, 0.1611], ["Ga", 0.8333, 1.0, 0.1611], ["Ga", 0.6667, 0.1667, 0.1611], ["Ga", 0.8333, 0.5, 0.1611], ["Ga", 0.0, 0.8333, 0.1611], ["Ga", 1.0, 0.3333, 0.1611], ["N", 0.0, 0.5, 0.1743], ["N", 0.1667, 0.8333, 0.1743], ["N", 0.0, 0.0, 0.1743], ["N", 0.1667, 0.3333, 0.1743], ["N", 0.3333, 0.6667, 0.1743], ["N", 0.3333, 0.1667, 0.1743], ["N", 0.5, 0.5, 0.1743], ["N", 0.6667, 0.8333, 0.1743], ["N", 0.5, 0.0, 0.1743], ["N", 0.6667, 0.3333, 0.1743], ["N", 0.8333, 0.6667, 0.1743], ["N", 0.8333, 0.1667, 0.1743], ["Ga", 0.0, 0.5, 0.2148], ["Ga", 0.1667, 0.8333, 0.2148], ["Ga", 0.0, 0.0, 0.2148], ["Ga", 0.1667, 0.3333, 0.2148], ["Ga", 0.3333, 0.6667, 0.2148], ["Ga", 0.3333, 0.1667, 0.2148], ["Ga", 0.5, 0.5, 0.2148], ["Ga", 0.6667, 0.8333, 0.2148], ["Ga", 0.5, 0.0, 0.2148], ["Ga", 0.6667, 0.3333, 0.2148], ["Ga", 0.8333, 0.6667, 0.2148], ["Ga", 0.8333, 0.1667, 0.2148], ["N", 0.1667, 0.6667, 0.228], ["N", 0.3333, 1.0, 0.228], ["N", 0.1667, 0.1667, 0.228], ["N", 0.3333, 0.5, 0.228], ["N", 0.5, 0.8333, 0.228], ["N", 0.5, 0.3333, 0.228], ["N", 0.6667, 0.6667, 0.228], ["N", 0.8333, 1.0, 0.228], ["N", 0.6667, 0.1667, 0.228], ["N", 0.8333, 0.5, 0.228], ["N", 0.0, 0.8333, 0.228], ["N", 1.0, 0.3333, 0.228], ["H", 0.3333, 1.0, 0.2491], ["H", 0.1667, 0.1667, 0.2491], ["H", 0.3333, 0.5, 0.2491], ["H", 0.5, 0.8333, 0.2491], ["H", 0.6667, 0.6667, 0.2491], ["H", 0.6667, 0.1667, 0.2491], ["H", 0.8333, 0.5, 0.2491], ["H", 0.0, 0.8333, 0.2491], ["H", 1.0, 0.3333, 0.2491], ["O", 0.1775, 0.8636, 0.6173], ["O", 0.4958, 0.5187, 0.6203], ["N", 0.4957, 0.0084, 0.9586], ["O", 0.6109, 0.3328, 0.9047], ["O", 0.177, 0.1107, 0.67], ["Y", 0.2134, 0.0082, 0.8222], ["Y", 0.9393, 0.2176, 0.8089], ["In", 0.4225, 0.6245, 0.709], ["O", 0.3769, 0.4798, 0.6769], ["O", 0.6559, 0.8823, 0.6191], ["O", 0.5548, 0.7953, 0.855], ["O", 0.7625, 0.7158, 0.7805], ["In", 0.3333, 0.3288, 0.807], ["Y", 0.8311, 0.7848, 0.9346], ["N", 0.2281, 0.6133, 0.7226], ["O", 0.8055, 0.9812, 0.9111], ["O", 0.8899, 0.04, 0.8378], ["In", 0.0577, 0.9421, 0.6966], ["O", 0.147, 0.2633, 0.7859], ["O", 0.8525, 0.1791, 0.6172], ["O", 0.6366, 0.5921, 0.7221], ["O", 0.4694, 0.8646, 0.7953], ["Y", 0.2443, 0.7566, 0.6437], ["O", 0.8878, 0.624, 0.9114], ["Y", 0.8972, 0.381, 0.6431], ["O", 0.2327, 0.5896, 0.7864], ["N", 0.4424, 0.9647, 0.6569], ["O", 0.9935, 0.9959, 0.9585], ["Y", 0.7, 0.4526, 0.7023], ["O", 0.004, 0.3746, 0.9131], ["In", 0.7314, 0.8218, 0.7202], ["Y", 0.9675, 0.169, 0.9335], ["In", 0.0615, 0.6279, 0.7064], ["O", 0.9022, 0.4593, 0.6846], ["In", 0.5683, 0.2145, 0.813], ["O", 0.3718, 0.2062, 0.6201], ["O", 0.3701, 0.1459, 0.7914], ["In", 0.1775, 0.435, 0.754], ["Y", 0.7148, 0.5534, 0.8124], ["O", 0.7169, 0.2764, 0.724], ["Y", 0.6471, 0.9955, 0.7667], ["O", 0.448, 0.0697, 0.8451], ["In", 0.9647, 0.7544, 0.7621], ["O", 0.6765, 0.8164, 0.9608], ["Y", 0.1073, 0.4895, 0.8754], ["O", 0.0642, 0.348, 0.6621], ["In", 0.6554, 0.9764, 0.9412], ["O", 0.1726, 0.83, 0.8458], ["O", 0.6281, 0.3797, 0.7834], ["Y", 0.9075, 0.2685, 0.7068], ["In", 0.5494, 0.5856, 0.7614], ["O", 0.4754, 0.2787, 0.6806], ["Y", 0.6648, 0.7233, 0.6484], ["O", 0.9185, 0.5846, 0.7925], ["In", 0.295, 0.2895, 0.7019], ["Y", 0.5883, 0.0061, 0.6981], ["O", 0.95, 0.5679, 0.8602], ["In", 0.2746, 0.4587, 0.6404], ["O", 0.037, 0.5199, 0.9639], ["O", 0.6599, 0.3492, 0.964], ["O", 0.2782, 0.6525, 0.8461], ["O", 0.727, 0.192, 0.7953], ["In", 0.5105, 0.1904, 0.9402], ["Y", 0.8092, 0.3886, 0.7631], ["O", 0.156, 0.298, 0.6153], ["O", 0.898, 0.5796, 0.7339], ["Y", 0.739, 0.5263, 0.879], ["In", 0.4835, 0.6694, 0.893], ["N", 0.4897, 0.5357, 0.8041], ["In", 0.5611, 0.3855, 0.6397], ["O", 0.0356, 0.5589, 0.6189], ["O", 0.1647, 0.8512, 0.9604], ["O", 0.8883, 0.8908, 0.6658], ["O", 0.8064, 0.7344, 0.8436], ["O", 0.8451, 0.0226, 0.7807], ["In", 0.3313, 0.044, 0.7532], ["O", 0.3301, 0.6515, 0.62], ["O", 0.2285, 0.1058, 0.7277], ["Y", 0.3205, 0.8309, 0.9365], ["O", 0.1013, 0.7906, 0.6752], ["In", 0.1722, 0.0153, 0.9371], ["O", 0.1901, 0.8326, 0.7613], ["O", 0.0915, 0.246, 0.7169], ["O", 0.205, 0.714, 0.8976], ["O", 0.6977, 0.5546, 0.6644], ["Y", 0.7765, 0.8882, 0.8704], ["In", 0.8563, 0.8836, 0.8089], ["Y", 0.0245, 0.0976, 0.7518], ["O", 0.7715, 0.042, 0.7245], ["O", 0.1529, 0.3099, 0.9611], ["O", 0.3327, 0.1782, 0.9601], ["O", 0.961, 0.3154, 0.7577], ["In", 0.9898, 0.8251, 0.6368], ["O", 0.2958, 0.5006, 0.8993], ["In", 0.35, 0.0927, 0.6557], ["O", 0.2802, 0.2072, 0.8431], ["Y", 0.089, 0.6127, 0.8192], ["Y", 0.9931, 0.1329, 0.6452], ["N", 0.5367, 0.7628, 0.7448], ["Y", 0.4357, 0.2142, 0.8741], ["Y", 0.8526, 0.4573, 0.9409], ["O", 0.0151, 0.0014, 0.6153], ["O", 0.0322, 0.4009, 0.8338], ["O", 0.6726, 0.6773, 0.8972], ["In", 0.4282, 0.6812, 0.8162], ["O", 0.3439, 0.0495, 0.9082], ["N", 0.8168, 0.1757, 0.9584], ["Y", 0.1937, 0.492, 0.9405], ["O", 0.4729, 0.9905, 0.7383], ["O", 0.05, 0.9412, 0.7913], ["In", 0.3373, 0.762, 0.7575], ["O", 0.4944, 0.8568, 0.9067], ["Y", 0.3822, 0.8599, 0.8657], ["In", 0.6388, 0.0716, 0.6335], ["O", 0.3583, 0.4382, 0.7378], ["O", 0.0258, 0.9142, 0.9035], ["O", 0.8313, 0.6382, 0.9631], ["N", 0.9374, 0.8825, 0.7315], ["O", 0.59, 0.8026, 0.6852], ["O", 0.8105, 0.6937, 0.6164], ["N", 0.6755, 0.2949, 0.6217], ["In", 0.0514, 0.7598, 0.8835], ["O", 0.6083, 0.3752, 0.8446], ["O", 0.3441, 0.6804, 0.9614], ["O", 0.7691, 0.1457, 0.6704]]}, "structure_after_r2scan": {"lattice_angstrom": [[9.567, 5.524, 0.0], [-9.567, 5.524, 0.0], [0.0, 0.0, 48.374]], "sites_fractional": [["Ga", 0.0054, 0.5107, 0.5817], ["Ga", 0.1663, 0.8364, 0.5791], ["Ga", 0.0027, 0.999, 0.5782], ["Ga", 0.1636, 0.3266, 0.5786], ["Ga", 0.3315, 0.6607, 0.5815], ["Ga", 0.3366, 0.1737, 0.5827], ["Ga", 0.4994, 0.5029, 0.5816], ["Ga", 0.6688, 0.842, 0.5822], ["Ga", 0.4988, 0.9998, 0.5726], ["Ga", 0.6686, 0.327, 0.5834], ["Ga", 0.8264, 0.6656, 0.5796], ["Ga", 0.8407, 0.1692, 0.5793], ["N", 0.1723, 0.6722, 0.567], ["N", 0.3338, 0.0054, 0.5671], ["N", 0.1709, 0.1644, 0.5657], ["N", 0.3318, 0.4975, 0.5671], ["N", 0.4963, 0.8301, 0.5672], ["N", 0.5055, 0.3376, 0.5683], ["N", 0.6616, 0.6716, 0.5673], ["N", 0.8354, 0.0012, 0.5662], ["N", 0.6698, 0.1648, 0.5661], ["N", 0.832, 0.4987, 0.5681], ["N", 0.9982, 0.8289, 0.5659], ["N", 0.0021, 0.3407, 0.5669], ["Ga", 0.1672, 0.6667, 0.5267], ["Ga", 0.3314, 0.0014, 0.5259], ["Ga", 0.1678, 0.1664, 0.5261], ["Ga", 0.3336, 0.4995, 0.5267], ["Ga", 0.4996, 0.8305, 0.5261], ["Ga", 0.5011, 0.3343, 0.5277], ["Ga", 0.6655, 0.6671, 0.527], ["Ga", 0.8332, 0.9997, 0.5263], ["Ga", 0.6691, 0.169, 0.5256], ["Ga", 0.8331, 0.4995, 0.5274], ["Ga", 0.9991, 0.8323, 0.5261], ["Ga", 0.0006, 0.3352, 0.5266], ["N", 0.0, 0.5, 0.5131], ["N", 0.1667, 0.8333, 0.5131], ["N", 0.0, 0.0, 0.5131], ["N", 0.1667, 0.3333, 0.5131], ["N", 0.3333, 0.6667, 0.5131], ["N", 0.3333, 0.1667, 0.5131], ["N", 0.5, 0.5, 0.5131], ["N", 0.6667, 0.8333, 0.5131], ["N", 0.5, 0.0, 0.5131], ["N", 0.6667, 0.3333, 0.5131], ["N", 0.8333, 0.6667, 0.5131], ["N", 0.8333, 0.1667, 0.5131], ["Ga", 0.0, 0.5, 0.4726], ["Ga", 0.1667, 0.8333, 0.4726], ["Ga", 0.0, 0.0, 0.4726], ["Ga", 0.1667, 0.3333, 0.4726], ["Ga", 0.3333, 0.6667, 0.4726], ["Ga", 0.3333, 0.1667, 0.4726], ["Ga", 0.5, 0.5, 0.4726], ["Ga", 0.6667, 0.8333, 0.4726], ["Ga", 0.5, 0.0, 0.4726], ["Ga", 0.6667, 0.3333, 0.4726], ["Ga", 0.8333, 0.6667, 0.4726], ["Ga", 0.8333, 0.1667, 0.4726], ["N", 0.1667, 0.6667, 0.4594], ["N", 0.3333, 1.0, 0.4594], ["N", 0.1667, 0.1667, 0.4594], ["N", 0.3333, 0.5, 0.4594], ["N", 0.5, 0.8333, 0.4594], ["N", 0.5, 0.3333, 0.4594], ["N", 0.6667, 0.6667, 0.4594], ["N", 0.8333, 1.0, 0.4594], ["N", 0.6667, 0.1667, 0.4594], ["N", 0.8333, 0.5, 0.4594], ["N", 0.0, 0.8333, 0.4594], ["N", 1.0, 0.3333, 0.4594], ["Ga", 0.1667, 0.6667, 0.4189], ["Ga", 0.3333, 1.0, 0.4189], ["Ga", 0.1667, 0.1667, 0.4189], ["Ga", 0.3333, 0.5, 0.4189], ["Ga", 0.5, 0.8333, 0.4189], ["Ga", 0.5, 0.3333, 0.4189], ["Ga", 0.6667, 0.6667, 0.4189], ["Ga", 0.8333, 1.0, 0.4189], ["Ga", 0.6667, 0.1667, 0.4189], ["Ga", 0.8333, 0.5, 0.4189], ["Ga", 0.0, 0.8333, 0.4189], ["Ga", 1.0, 0.3333, 0.4189], ["N", 0.0, 0.5, 0.4057], ["N", 0.1667, 0.8333, 0.4057], ["N", 0.0, 0.0, 0.4057], ["N", 0.1667, 0.3333, 0.4057], ["N", 0.3333, 0.6667, 0.4057], ["N", 0.3333, 0.1667, 0.4057], ["N", 0.5, 0.5, 0.4057], ["N", 0.6667, 0.8333, 0.4057], ["N", 0.5, 0.0, 0.4057], ["N", 0.6667, 0.3333, 0.4057], ["N", 0.8333, 0.6667, 0.4057], ["N", 0.8333, 0.1667, 0.4057], ["Ga", 0.0, 0.5, 0.3653], ["Ga", 0.1667, 0.8333, 0.3653], ["Ga", 0.0, 0.0, 0.3653], ["Ga", 0.1667, 0.3333, 0.3653], ["Ga", 0.3333, 0.6667, 0.3653], ["Ga", 0.3333, 0.1667, 0.3653], ["Ga", 0.5, 0.5, 0.3653], ["Ga", 0.6667, 0.8333, 0.3653], ["Ga", 0.5, 0.0, 0.3653], ["Ga", 0.6667, 0.3333, 0.3653], ["Ga", 0.8333, 0.6667, 0.3653], ["Ga", 0.8333, 0.1667, 0.3653], ["N", 0.1667, 0.6667, 0.352], ["N", 0.3333, 1.0, 0.352], ["N", 0.1667, 0.1667, 0.352], ["N", 0.3333, 0.5, 0.352], ["N", 0.5, 0.8333, 0.352], ["N", 0.5, 0.3333, 0.352], ["N", 0.6667, 0.6667, 0.352], ["N", 0.8333, 1.0, 0.352], ["N", 0.6667, 0.1667, 0.352], ["N", 0.8333, 0.5, 0.352], ["N", 0.0, 0.8333, 0.352], ["N", 1.0, 0.3333, 0.352], ["H", 0.3333, 1.0, 0.3309], ["H", 0.1667, 0.1667, 0.3309], ["H", 0.3333, 0.5, 0.3309], ["H", 0.5, 0.8333, 0.3309], ["H", 0.6667, 0.6667, 0.3309], ["H", 0.6667, 0.1667, 0.3309], ["H", 0.8333, 0.5, 0.3309], ["H", 0.0, 0.8333, 0.3309], ["H", 1.0, 0.3333, 0.3309], ["Ga", 0.0059, 0.5016, 0.0016], ["Ga", 0.1644, 0.8347, 0.9991], ["Ga", 0.9951, 0.9968, 0.9983], ["Ga", 0.1596, 0.3244, 0.9993], ["Ga", 0.336, 0.6725, 0.9994], ["Ga", 0.3297, 0.1647, 0.9989], ["Ga", 0.499, 0.4989, 0.0067], ["Ga", 0.6672, 0.8301, 0.999], ["Ga", 0.5005, 0.0032, 0.9978], ["Ga", 0.6667, 0.332, 0.0014], ["Ga", 0.8338, 0.6601, 0.0001], ["Ga", 0.828, 0.1663, 0.9974], ["N", 0.1707, 0.6721, 0.0136], ["N", 0.3328, 0.0009, 0.0127], ["N", 0.1634, 0.1618, 0.0127], ["N", 0.3294, 0.4983, 0.012], ["N", 0.503, 0.8356, 0.0125], ["N", 0.4961, 0.3304, 0.0136], ["N", 0.6672, 0.6645, 0.0137], ["N", 0.8319, 0.9991, 0.0124], ["N", 0.664, 0.1652, 0.0138], ["N", 0.8355, 0.4967, 0.0142], ["N", 0.9973, 0.8324, 0.0128], ["N", 0.9984, 0.33, 0.0133], ["Ga", 0.1673, 0.6682, 0.0536], ["Ga", 0.3338, 0.9998, 0.0529], ["Ga", 0.1658, 0.1654, 0.0531], ["Ga", 0.3305, 0.4998, 0.0538], ["Ga", 0.5009, 0.8347, 0.0529], ["Ga", 0.4993, 0.3309, 0.0543], ["Ga", 0.6688, 0.6687, 0.0543], ["Ga", 0.8337, 0.0008, 0.0527], ["Ga", 0.6666, 0.1655, 0.0534], ["Ga", 0.8339, 0.4996, 0.054], ["Ga", 0.0003, 0.8341, 0.0531], ["Ga", 0.9987, 0.3319, 0.0533], ["N", 0.0, 0.5, 0.0669], ["N", 0.1667, 0.8333, 0.0669], ["N", 0.0, 0.0, 0.0669], ["N", 0.1667, 0.3333, 0.0669], ["N", 0.3333, 0.6667, 0.0669], ["N", 0.3333, 0.1667, 0.0669], ["N", 0.5, 0.5, 0.0669], ["N", 0.6667, 0.8333, 0.0669], ["N", 0.5, 0.0, 0.0669], ["N", 0.6667, 0.3333, 0.0669], ["N", 0.8333, 0.6667, 0.0669], ["N", 0.8333, 0.1667, 0.0669], ["Ga", 0.0, 0.5, 0.1074], ["Ga", 0.1667, 0.8333, 0.1074], ["Ga", 0.0, 0.0, 0.1074], ["Ga", 0.1667, 0.3333, 0.1074], ["Ga", 0.3333, 0.6667, 0.1074], ["Ga", 0.3333, 0.1667, 0.1074], ["Ga", 0.5, 0.5, 0.1074], ["Ga", 0.6667, 0.8333, 0.1074], ["Ga", 0.5, 0.0, 0.1074], ["Ga", 0.6667, 0.3333, 0.1074], ["Ga", 0.8333, 0.6667, 0.1074], ["Ga", 0.8333, 0.1667, 0.1074], ["N", 0.1667, 0.6667, 0.1206], ["N", 0.3333, 1.0, 0.1206], ["N", 0.1667, 0.1667, 0.1206], ["N", 0.3333, 0.5, 0.1206], ["N", 0.5, 0.8333, 0.1206], ["N", 0.5, 0.3333, 0.1206], ["N", 0.6667, 0.6667, 0.1206], ["N", 0.8333, 1.0, 0.1206], ["N", 0.6667, 0.1667, 0.1206], ["N", 0.8333, 0.5, 0.1206], ["N", 0.0, 0.8333, 0.1206], ["N", 1.0, 0.3333, 0.1206], ["Ga", 0.1667, 0.6667, 0.1611], ["Ga", 0.3333, 1.0, 0.1611], ["Ga", 0.1667, 0.1667, 0.1611], ["Ga", 0.3333, 0.5, 0.1611], ["Ga", 0.5, 0.8333, 0.1611], ["Ga", 0.5, 0.3333, 0.1611], ["Ga", 0.6667, 0.6667, 0.1611], ["Ga", 0.8333, 1.0, 0.1611], ["Ga", 0.6667, 0.1667, 0.1611], ["Ga", 0.8333, 0.5, 0.1611], ["Ga", 0.0, 0.8333, 0.1611], ["Ga", 1.0, 0.3333, 0.1611], ["N", 0.0, 0.5, 0.1743], ["N", 0.1667, 0.8333, 0.1743], ["N", 0.0, 0.0, 0.1743], ["N", 0.1667, 0.3333, 0.1743], ["N", 0.3333, 0.6667, 0.1743], ["N", 0.3333, 0.1667, 0.1743], ["N", 0.5, 0.5, 0.1743], ["N", 0.6667, 0.8333, 0.1743], ["N", 0.5, 0.0, 0.1743], ["N", 0.6667, 0.3333, 0.1743], ["N", 0.8333, 0.6667, 0.1743], ["N", 0.8333, 0.1667, 0.1743], ["Ga", 0.0, 0.5, 0.2148], ["Ga", 0.1667, 0.8333, 0.2148], ["Ga", 0.0, 0.0, 0.2148], ["Ga", 0.1667, 0.3333, 0.2148], ["Ga", 0.3333, 0.6667, 0.2148], ["Ga", 0.3333, 0.1667, 0.2148], ["Ga", 0.5, 0.5, 0.2148], ["Ga", 0.6667, 0.8333, 0.2148], ["Ga", 0.5, 0.0, 0.2148], ["Ga", 0.6667, 0.3333, 0.2148], ["Ga", 0.8333, 0.6667, 0.2148], ["Ga", 0.8333, 0.1667, 0.2148], ["N", 0.1667, 0.6667, 0.228], ["N", 0.3333, 1.0, 0.228], ["N", 0.1667, 0.1667, 0.228], ["N", 0.3333, 0.5, 0.228], ["N", 0.5, 0.8333, 0.228], ["N", 0.5, 0.3333, 0.228], ["N", 0.6667, 0.6667, 0.228], ["N", 0.8333, 1.0, 0.228], ["N", 0.6667, 0.1667, 0.228], ["N", 0.8333, 0.5, 0.228], ["N", 0.0, 0.8333, 0.228], ["N", 1.0, 0.3333, 0.228], ["H", 0.3333, 1.0, 0.2491], ["H", 0.1667, 0.1667, 0.2491], ["H", 0.3333, 0.5, 0.2491], ["H", 0.5, 0.8333, 0.2491], ["H", 0.6667, 0.6667, 0.2491], ["H", 0.6667, 0.1667, 0.2491], ["H", 0.8333, 0.5, 0.2491], ["H", 0.0, 0.8333, 0.2491], ["H", 1.0, 0.3333, 0.2491], ["O", 0.1729, 0.8553, 0.6176], ["O", 0.4891, 0.5097, 0.6206], ["N", 0.4939, 0.0041, 0.9585], ["O", 0.5975, 0.3239, 0.9044], ["O", 0.1663, 0.0958, 0.6703], ["Y", 0.2004, 0.9914, 0.8211], ["Y", 0.9257, 0.2044, 0.8085], ["In", 0.4084, 0.6064, 0.7095], ["O", 0.3612, 0.4612, 0.6776], ["O", 0.652, 0.8737, 0.6193], ["O", 0.5408, 0.7787, 0.8544], ["O", 0.7508, 0.7005, 0.781], ["In", 0.3201, 0.3105, 0.8063], ["Y", 0.8244, 0.7789, 0.9342], ["N", 0.2152, 0.5975, 0.7231], ["O", 0.8015, 0.9743, 0.9111], ["O", 0.8735, 0.0264, 0.8377], ["In", 0.046, 0.9258, 0.6968], ["O", 0.1324, 0.2448, 0.7859], ["O", 0.8454, 0.1696, 0.6173], ["O", 0.628, 0.572, 0.7235], ["O", 0.4586, 0.8474, 0.7954], ["Y", 0.2357, 0.7445, 0.6441], ["O", 0.8766, 0.6155, 0.9112], ["Y", 0.8907, 0.3689, 0.6433], ["O", 0.2205, 0.5691, 0.7864], ["N", 0.4332, 0.9527, 0.6566], ["O", 0.9911, 0.9933, 0.9588], ["Y", 0.6868, 0.4352, 0.7026], ["O", 0.9941, 0.3691, 0.9134], ["In", 0.7176, 0.8008, 0.721], ["Y", 0.9645, 0.1642, 0.9336], ["In", 0.0482, 0.609, 0.7062], ["O", 0.8882, 0.4398, 0.6851], ["In", 0.5562, 0.2011, 0.8132], ["O", 0.3644, 0.1974, 0.6203], ["O", 0.3593, 0.1323, 0.791], ["In", 0.1628, 0.4145, 0.7537], ["Y", 0.7055, 0.5393, 0.8131], ["O", 0.702, 0.2575, 0.7246], ["Y", 0.6325, 0.9812, 0.7667], ["O", 0.4383, 0.0552, 0.8452], ["In", 0.9525, 0.7377, 0.7625], ["O", 0.6722, 0.81, 0.9612], ["Y", 0.0932, 0.4771, 0.875], ["O", 0.0537, 0.3322, 0.6628], ["In", 0.6514, 0.9693, 0.9413], ["O", 0.1628, 0.8165, 0.8453], ["O", 0.6157, 0.3669, 0.7837], ["Y", 0.8914, 0.2484, 0.7073], ["In", 0.537, 0.5653, 0.7621], ["O", 0.4636, 0.2641, 0.6806], ["Y", 0.6573, 0.7122, 0.6484], ["O", 0.9046, 0.5673, 0.7927], ["In", 0.2809, 0.2714, 0.7023], ["Y", 0.5739, 0.9847, 0.6979], ["O", 0.9398, 0.5573, 0.8601], ["In", 0.2677, 0.4467, 0.6406], ["O", 0.031, 0.5152, 0.9641], ["O", 0.6577, 0.3433, 0.964], ["O", 0.2648, 0.636, 0.8457], ["O", 0.7122, 0.1766, 0.7951], ["In", 0.5069, 0.1855, 0.94], ["Y", 0.7953, 0.3726, 0.7633], ["O", 0.147, 0.288, 0.6153], ["O", 0.8893, 0.5634, 0.7343], ["Y", 0.7271, 0.5176, 0.8792], ["In", 0.4715, 0.657, 0.8927], ["N", 0.4777, 0.5172, 0.8049], ["In", 0.5539, 0.3748, 0.6398], ["O", 0.0292, 0.5493, 0.6195], ["O", 0.165, 0.848, 0.9609], ["O", 0.88, 0.8782, 0.6658], ["O", 0.7935, 0.7217, 0.8443], ["O", 0.8282, 0.0058, 0.7807], ["In", 0.317, 0.0245, 0.7534], ["O", 0.3228, 0.6414, 0.6203], ["O", 0.2139, 0.0844, 0.7275], ["Y", 0.3182, 0.83, 0.9356], ["O", 0.0915, 0.7748, 0.6757], ["In", 0.1676, 0.0093, 0.9375], ["O", 0.1806, 0.8182, 0.7668], ["O", 0.0786, 0.2304, 0.7183], ["O", 0.1965, 0.7035, 0.8978], ["O", 0.685, 0.5425, 0.6653], ["Y", 0.7615, 0.8777, 0.8704], ["In", 0.8403, 0.8684, 0.8091], ["Y", 0.0094, 0.0766, 0.7526], ["O", 0.7565, 0.0225, 0.7245], ["O", 0.1489, 0.3095, 0.9611], ["O", 0.3303, 0.174, 0.9603], ["O", 0.9453, 0.2974, 0.7587], ["In", 0.983, 0.8141, 0.6368], ["O", 0.2838, 0.4881, 0.8988], ["In", 0.3399, 0.0802, 0.6554], ["O", 0.27, 0.1904, 0.8427], ["Y", 0.0789, 0.5999, 0.8186], ["Y", 0.9829, 0.1194, 0.6453], ["N", 0.5234, 0.7425, 0.7453], ["Y", 0.4248, 0.2001, 0.8738], ["Y", 0.8489, 0.4542, 0.9408], ["O", 0.0066, 0.9897, 0.6153], ["O", 0.0162, 0.3867, 0.8335], ["O", 0.662, 0.6686, 0.8978], ["In", 0.4151, 0.6621, 0.816], ["O", 0.3374, 0.04, 0.9086], ["N", 0.8138, 0.1655, 0.959], ["Y", 0.1865, 0.4896, 0.9398], ["O", 0.4539, 0.9666, 0.7376], ["O", 0.0343, 0.929, 0.7912], ["In", 0.3243, 0.7439, 0.7581], ["O", 0.4889, 0.8483, 0.9057], ["Y", 0.3719, 0.8453, 0.8647], ["In", 0.6305, 0.0611, 0.6334], ["O", 0.3461, 0.4195, 0.738], ["O", 0.0216, 0.9039, 0.9045], ["O", 0.8291, 0.6366, 0.9633], ["N", 0.9249, 0.863, 0.7315], ["O", 0.5773, 0.7826, 0.6854], ["O", 0.8041, 0.679, 0.6168], ["N", 0.6688, 0.2846, 0.6218], ["In", 0.0427, 0.7491, 0.8834], ["O", 0.5987, 0.3615, 0.8451], ["O", 0.3376, 0.6771, 0.9611], ["O", 0.7567, 0.1283, 0.6705]]}, "definitions": "The barrier for holes is the channel's valence edge less the insulator's, and that for electrons is the insulator's conduction edge less the channel's. By our own rule, the glass's valence edge passes over one filled level for every 20 anions, which in oxides usually puts it 0.2 to 0.7 eV under the highest, and with nitrogen can put it further. Its conduction edge passes over up to as many empty levels that are spread over fewer than ten atoms.", "run_times": ["r²SCAN and HSE06 on the channel's crystal (4 atoms): 11 s on 16 vCPUs (Intel Xeon).", "melt, quench and vibrations of the glass with PET-MAD, 6 runs (107 atoms): 1,765 to 1,894 s each on 4 vCPUs (AMD EPYC).", "r²SCAN relaxation of the glass in the DFT code, 6 runs (107 atoms): 150 to 512 s each on 16 vCPUs (AMD EPYC, Intel Xeon).", "levels of the glass in the DFT code, once with HSE06 and twice with dielectric-dependent PBE0, 6 runs (107 atoms): 291 to 744 s each on 16 vCPUs (AMD EPYC, Intel Xeon).", "melt and quench of the insulator on the channel with PET-MAD, 10 runs (293 atoms): 664 to 1,502 s each on 16 vCPUs (AMD EPYC, Intel Xeon).", "r²SCAN relaxation of the stack in the DFT code, 10 runs (383 atoms): 499 to 1,535 s each on 16 vCPUs (Intel Xeon)."]}